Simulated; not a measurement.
{"formula": "TlHg3Sb2Br3", "space_group": "Pbcm", "property": "electric field gradients and quadrupole couplings", "method": {"name": "r²SCAN+rVV10", "program": "dft", "known_error": "These runs use's own PAW data, which differ from the ground state's."}, "notes": ["The gradients are for atoms at rest. Vzz is the tensor's principal value of largest size. A coupling is the size of eQVzz/h, for the isotope's tabulated quadrupole moment Q (Stone, IAEA, INDC(NDS)-0833, 2021). A site's number counts its element's sites in the structure's order.", "Spin–orbit coupling is left out, which can move the gradients at and beside Tl, Hg and Sb. In our tests it moved some heavy elements' by next to nothing, and Bi's in Bi₂Se₃ by over half.", "The remaining notes are on the crystal's structure and ground state.", "Without spin–orbit coupling, the gap in r²SCAN+rVV10 of a halide of Tl or Pb is typically about 10% too narrow."], "values": {"sites": {"Tl": {"Vzz_1e21_V_per_m2": -4.55, "asymmetry": 0.24}, "Hg1": {"Vzz_1e21_V_per_m2": -60.9, "asymmetry": 0.02, "Vzz_axis": "towards a neighbouring Sb", "isotope": "201Hg", "quadrupole_coupling_size_MHz": 570, "highest_NQR_line_MHz": 285}, "Hg2": {"Vzz_1e21_V_per_m2": -52.2, "asymmetry": 0.49, "Vzz_axis": "at 13° to its shortest bond (to Sb)", "isotope": "201Hg", "quadrupole_coupling_size_MHz": 488, "highest_NQR_line_MHz": 254}, "Hg3": {"Vzz_1e21_V_per_m2": -43.1, "asymmetry": 0.33, "Vzz_axis": "along c", "isotope": "201Hg", "quadrupole_coupling_size_MHz": 403, "highest_NQR_line_MHz": 205}, "Sb": {"Vzz_1e21_V_per_m2": 14.6, "asymmetry": 0.28, "isotope": "121Sb", "quadrupole_coupling_size_MHz": 192, "highest_NQR_line_MHz": 56.9}, "Br1": {"Vzz_1e21_V_per_m2": 7.68, "asymmetry": 0.14, "isotope": "79Br", "quadrupole_coupling_size_MHz": 57.3, "highest_NQR_line_MHz": 28.8}, "Br2": {"Vzz_1e21_V_per_m2": 8.09, "asymmetry": 0.12, "isotope": "79Br", "quadrupole_coupling_size_MHz": 60.4, "highest_NQR_line_MHz": 30.3}, "Br3": {"Vzz_1e21_V_per_m2": 8.0, "asymmetry": 0.13, "isotope": "79Br", "quadrupole_coupling_size_MHz": 59.7, "highest_NQR_line_MHz": 29.9}}}, "structure": {"cell": {"a": 6.626, "b": 13.177, "c": 13.145}, "sites": [["Tl", "4d", 0.0088, 0.2465, 0.25], ["Hg", "4a", 0, 0, 0], ["Hg", "4c", 0.4625, 0.25, 0], ["Hg", "4d", 0.4612, 0.4866, 0.25], ["Sb", "8e", 0.3704, 0.0597, 0.5563], ["Br", "4c", 0.8987, 0.25, 0], ["Br", "4d", 0.1023, 0.9954, 0.25], ["Br", "4d", 0.4625, 0.7057, 0.25]], "relaxed_in": "r²SCAN+rVV10", "starting_structure": "a measured one from the Crystallography Open Database"}, "ground_state": {"method": "r²SCAN+rVV10", "program": "dft", "energy_above_hull_meV_per_atom": 0, "magnetic_order": "none"}, "notes_on_the_results": {"notes": ["We haven't compared a gradient at Tl, Hg1, Hg2 and Hg3 with measurement, so the known error doesn't cover it."]}, "run_times": {"this_property": ["r²SCAN+rVV10 single point with electric field gradients (36 atoms, 32 k-points): 2.2 min on 4 vCPUs (Intel Xeon)."]}}